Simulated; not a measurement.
{"material": "Fm-3m TiN(100) on Fm-3m NdSb(100)", "family": "joints between two conductors", "design": {"substrate": "NdSb", "film": "TiN", "fit": 1}, "method": "One abrupt interface between two stoichiometric slabs in vacuum, at 0 K, with the film strained to the substrate. Indices are on the axes of each space group's standard setting. Each crystal was relaxed beforehand in r²SCAN+rVV10 in VASP. The learned potential PET-MAD ranked its faces and endings, and with D3 chose the arrangement, and but for magnetic metals and some other magnets set the film's thinning and inner displacements and each slab's far face, which DFT holds as they are. r²SCAN+rVV10 in our DFT code (PAW, 480 eV, dipole correction) relaxed up to 6 Å on each side of the interface, and the same atoms of each slab alone, for up to three pairs of endings. The values are those of the pair with the highest work of separation less the cost of its two cuts, which is the potential's less what the bare slabs gain in DFT.", "check_against_measurements": {"summary": "The works were compared with published values for 30 pairs. The 6 pairs of solid elements, whose values rest on estimated surface energies, were 0.27 J/m² off (root mean square), but the 24 of a metal on a carbide, nitride or boride, mostly measured as liquid drops and then raised by 28% (the median by which the solid metals' calculated surface energies exceed their liquids' measured surface tensions), were 1.3 J/m² too high on average, and their differences hardly beat predicting none (1.15 against 1.26 J/m²). The work functions of 41 faces, nearly all of elements, were 0.31 eV off, and 0.11 eV too low on average. Works between other compounds, and the distance, are unchecked. About a fifth of the library was added after this comparison: most of its magnets, ordered alloys and semimetals, every crystal of over 24 atoms, and those with Pr, Nd or a noble gas.", "properties": {"work of separation": {"bar": "missed, with an error in a change of 1.18 J/m², against a bar of 0.45 and 1.44 for predicting no change", "least_change_taken_as_resolved": "1.45 J/m²"}, "contact potential": {"bar": "missed, with an error in a change of 0.41 eV, against a bar of 0.30 and 0.82 for predicting no change", "least_change_taken_as_resolved": "0.45 eV"}}}, "warnings": ["The 4f electrons of Nd are held in the core, as for a trivalent atom, by pslibrary's PAW files with an added f projector that was set by agreement with VASP.", "Nothing tests how far the two crystals would react in time, or whether this interface could be grown. Other faces, endings or oxygen contents can give very different values."], "caution": "Some of these results are doubtful; see the notes after them.", "substrate": {"formula": "NdSb", "space_group": "Fm-3m", "lattice_lengths_A": [6.386, 6.386, 6.386], "face": "(100)", "cells_in_the_ending": 1, "outer_planes_before_relaxing": "NdSb, NdSb at 3.2 Å", "on_the_relaxed_bare_face": "each element's outermost atom lies at a depth of 0.0 Å for Sb and 0.2 Å for Nd", "bare_work_function_eV": 3.97}, "film": {"formula": "TiN", "space_group": "Fm-3m", "lattice_lengths_A": [4.233, 4.233, 4.233], "face": "(100)", "cells_in_the_ending": 1, "outer_planes_before_relaxing": "TiN, TiN at 2.1 Å", "on_the_relaxed_bare_face": "each element's outermost atom lies at a depth of 0.0 Å for N and 0.2 Å for Ti", "note": "The lattice lengths are the unstrained crystal's, and the bare levels the strained film's.", "bare_work_function_eV": 2.85}, "fit": "9 cells of TiN(100) on 4 of NdSb(100), with [01-1] along [011], in 81.6 Å² and 140 atoms; the film is strained by +0.6% and +0.6% in the plane and +0.0% along its normal", "values": {"work_of_separation_J_per_m2": 0.92, "shortest_distance_across_A": 2.93, "contact_potential_eV": -1.12}, "standard_errors": {}, "definitions": {"work_of_separation_J_per_m2": "The energy to part the interface into two relaxed slabs, with the film still strained.", "shortest_distance_across_A": "The shortest distance between an atom of the substrate and one of the film.", "contact_potential_eV": "The film's work function less the substrate's, on the bare faces that join."}, "search": ["the learned potential PET-MAD, with D3's dispersion, relaxed 32 placings, and has a work of separation of 0.95 J/m² for this one", "NdSb ends, before relaxing and in one cell of its face, in NdSb, NdSb at 3.2 Å", "TiN ends, before relaxing and in one cell of its face, in TiN, TiN at 2.1 Å", "the potential has no spin, and was given La in place of Nd"], "other_endings": [], "bonding": "shortest distance across 2.93 Å (N–Sb, the film's atom first); contacts within 1.17 times their covalent radii and 0.7 Å of both atoms' shortest: Ti–Sb 6.1 per nm² at 2.94–3.24 Å, N–Nd 4.9 per nm² at 3.01–3.03 Å, Ti–Nd 4.9 per nm² at 3.40 Å", "structure": {"cell_A": [[9.032, 0.0, 0.0], [0.0, 9.032, 0.0], [0.0, 0.0, 38.4]], "symbols": "Nd Sb Nd Sb Nd Sb Nd Sb Nd Sb Nd Sb Nd Sb Nd Sb Nd Sb Nd Sb Nd Sb Nd Sb Nd Sb Nd Sb Nd Sb Nd Sb Ti N Ti N Ti N Ti N Ti N Ti N Ti N Ti N Ti N Ti N Ti N Ti N Ti N Ti N Ti N Ti N Ti N Ti N Ti N Ti N Ti N Ti N Ti N Ti N Ti N Ti N Ti N Ti N Ti N Ti N Ti N Ti N Ti N Ti N Ti N Ti N Ti N Ti N Ti N Ti N Ti N Ti N Ti N Ti N Ti N Ti N Ti N Ti N Ti N Ti N Ti N Ti N Ti N Ti N", "substrate_atoms": 32, "positions_from_the_learned_potential_A": [[2.26, 2.28, 7.67], [9.03, 0.02, 7.52], [9.03, 0.01, 10.83], [2.25, 2.27, 10.85], [2.26, 2.26, 14.12], [0.0, 0.0, 14.11], [0.06, 8.97, 17.36], [2.26, 2.25, 17.41], [2.26, 6.79, 7.67], [9.03, 4.53, 7.52], [9.03, 4.53, 10.83], [2.25, 6.79, 10.85], [2.26, 6.77, 14.04], [0.0, 4.52, 14.12], [0.06, 4.56, 17.37], [2.26, 6.77, 17.16], [6.77, 2.28, 7.67], [4.51, 0.02, 7.52], [4.52, 0.01, 10.83], [6.77, 2.27, 10.85], [6.78, 2.26, 14.13], [4.52, 0.0, 14.11], [4.47, 8.97, 17.35], [6.78, 2.25, 17.43], [6.77, 6.79, 7.67], [4.51, 4.53, 7.52], [4.52, 4.53, 10.83], [6.77, 6.79, 10.85], [6.78, 6.77, 14.12], [4.52, 4.52, 14.12], [4.47, 4.56, 17.36], [6.78, 6.76, 17.41], [0.76, 5.26, 30.7], [8.29, 6.76, 30.88], [8.29, 6.76, 28.71], [0.76, 5.26, 28.73], [0.76, 5.26, 26.63], [8.29, 6.76, 26.6], [8.29, 6.76, 24.48], [0.77, 5.26, 24.5], [0.79, 5.29, 22.32], [8.3, 6.76, 22.36], [8.24, 6.76, 20.32], [0.71, 5.21, 20.13], [3.77, 5.26, 30.7], [2.27, 6.76, 30.88], [2.26, 6.76, 28.71], [3.77, 5.26, 28.73], [3.77, 5.26, 26.63], [2.27, 6.76, 26.6], [2.26, 6.76, 24.45], [3.76, 5.26, 24.5], [3.74, 5.28, 22.32], [2.26, 6.76, 22.28], [2.26, 6.76, 20.12], [3.82, 5.21, 20.13], [6.78, 5.26, 30.7], [5.28, 6.76, 30.88], [5.28, 6.76, 28.71], [6.78, 5.26, 28.73], [6.78, 5.26, 26.63], [5.28, 6.76, 26.6], [5.27, 6.76, 24.48], [6.78, 5.26, 24.54], [6.78, 5.29, 22.44], [5.26, 6.76, 22.36], [5.32, 6.76, 20.31], [6.78, 5.2, 20.34], [0.76, 2.25, 30.7], [8.29, 3.75, 30.88], [8.29, 3.75, 28.71], [0.76, 2.25, 28.73], [0.76, 2.25, 26.63], [8.29, 3.75, 26.6], [8.29, 3.76, 24.51], [0.76, 2.25, 24.54], [0.79, 2.24, 22.44], [8.3, 3.76, 22.44], [8.25, 3.71, 20.49], [0.7, 2.25, 20.35], [3.77, 2.25, 30.7], [2.27, 3.75, 30.88], [2.26, 3.75, 28.71], [3.77, 2.25, 28.73], [3.77, 2.25, 26.63], [2.27, 3.75, 26.6], [2.26, 3.76, 24.48], [3.77, 2.24, 24.54], [3.73, 2.25, 22.44], [2.26, 3.76, 22.36], [2.27, 3.71, 20.32], [3.82, 2.25, 20.35], [6.78, 2.25, 30.7], [5.28, 3.75, 30.88], [5.28, 3.75, 28.71], [6.78, 2.25, 28.73], [6.78, 2.25, 26.63], [5.28, 3.75, 26.6], [5.27, 3.76, 24.52], [6.78, 2.24, 24.58], [6.78, 2.25, 22.53], [5.26, 3.76, 22.44], [5.32, 3.71, 20.49], [6.78, 2.25, 20.49], [0.76, 8.27, 30.7], [8.29, 0.74, 30.88], [8.29, 0.74, 28.71], [0.76, 8.27, 28.73], [0.76, 8.27, 26.63], [8.29, 0.74, 26.6], [8.29, 0.73, 24.52], [0.77, 8.26, 24.5], [0.79, 8.24, 22.32], [8.3, 0.73, 22.44], [8.25, 0.78, 20.49], [0.71, 8.31, 20.13], [3.77, 8.27, 30.7], [2.27, 0.74, 30.88], [2.26, 0.74, 28.71], [3.77, 8.27, 28.73], [3.77, 8.27, 26.63], [2.27, 0.74, 26.6], [2.26, 0.73, 24.48], [3.76, 8.26, 24.49], [3.73, 8.24, 22.32], [2.26, 0.73, 22.36], [2.26, 0.78, 20.31], [3.82, 8.32, 20.13], [6.78, 8.27, 30.7], [5.28, 0.74, 30.88], [5.28, 0.74, 28.71], [6.78, 8.27, 28.73], [6.78, 8.27, 26.63], [5.28, 0.74, 26.6], [5.27, 0.73, 24.52], [6.78, 8.26, 24.54], [6.78, 8.23, 22.44], [5.26, 0.73, 22.44], [5.31, 0.78, 20.49], [6.78, 8.32, 20.35]], "relaxed_positions_A": [[2.26, 2.28, 7.67], [9.03, 0.02, 7.52], [9.03, 0.01, 10.83], [2.25, 2.27, 10.85], [2.26, 2.27, 14.04], [-0.01, 0.01, 14.06], [0.06, 8.98, 17.2], [2.26, 2.26, 17.36], [2.26, 6.79, 7.67], [9.03, 4.53, 7.52], [9.03, 4.53, 10.83], [2.25, 6.79, 10.85], [2.26, 6.78, 14.0], [-0.01, 4.52, 14.06], [0.06, 4.57, 17.2], [2.26, 6.78, 17.16], [6.77, 2.28, 7.67], [4.51, 0.02, 7.52], [4.52, 0.01, 10.83], [6.77, 2.27, 10.85], [6.77, 2.27, 14.05], [4.52, 0.01, 14.06], [4.46, 8.98, 17.2], [6.78, 2.26, 17.46], [6.77, 6.79, 7.67], [4.51, 4.53, 7.52], [4.52, 4.53, 10.83], [6.77, 6.79, 10.85], [6.77, 6.78, 14.04], [4.52, 4.52, 14.06], [4.46, 4.57, 17.2], [6.78, 6.78, 17.36], [0.76, 5.26, 30.61], [8.29, 6.76, 30.78], [8.28, 6.76, 28.61], [0.76, 5.26, 28.63], [0.76, 5.26, 26.54], [8.29, 6.76, 26.51], [8.29, 6.76, 24.41], [0.76, 5.26, 24.42], [0.78, 5.28, 22.29], [8.3, 6.76, 22.28], [8.25, 6.76, 20.24], [0.72, 5.22, 20.07], [3.77, 5.26, 30.61], [2.27, 6.76, 30.78], [2.26, 6.76, 28.61], [3.77, 5.26, 28.63], [3.77, 5.26, 26.54], [2.26, 6.76, 26.51], [2.26, 6.76, 24.4], [3.76, 5.26, 24.42], [3.75, 5.28, 22.29], [2.26, 6.76, 22.22], [2.26, 6.76, 20.1], [3.81, 5.22, 20.07], [6.78, 5.26, 30.61], [5.28, 6.76, 30.78], [5.27, 6.76, 28.61], [6.78, 5.26, 28.63], [6.78, 5.26, 26.54], [5.28, 6.76, 26.51], [5.27, 6.76, 24.41], [6.78, 5.26, 24.45], [6.78, 5.3, 22.36], [5.25, 6.76, 22.28], [5.31, 6.76, 20.24], [6.78, 5.22, 20.29], [0.76, 2.24, 30.61], [8.29, 3.75, 30.78], [8.28, 3.75, 28.61], [0.76, 2.25, 28.63], [0.76, 2.25, 26.54], [8.29, 3.75, 26.51], [8.28, 3.75, 24.43], [0.76, 2.25, 24.45], [0.8, 2.25, 22.36], [8.29, 3.76, 22.34], [8.24, 3.71, 20.38], [0.72, 2.25, 20.29], [3.77, 2.24, 30.61], [2.27, 3.75, 30.78], [2.26, 3.75, 28.61], [3.77, 2.25, 28.63], [3.77, 2.25, 26.54], [2.26, 3.75, 26.51], [2.26, 3.75, 24.41], [3.77, 2.25, 24.45], [3.72, 2.25, 22.36], [2.26, 3.77, 22.28], [2.26, 3.71, 20.24], [3.81, 2.25, 20.29], [6.78, 2.24, 30.61], [5.28, 3.75, 30.78], [5.27, 3.75, 28.61], [6.78, 2.25, 28.63], [6.78, 2.25, 26.54], [5.28, 3.75, 26.51], [5.28, 3.75, 24.43], [6.78, 2.25, 24.49], [6.78, 2.25, 22.44], [5.27, 3.76, 22.34], [5.31, 3.71, 20.38], [6.78, 2.25, 20.39], [0.76, 8.27, 30.61], [8.29, 0.74, 30.78], [8.28, 0.74, 28.61], [0.76, 8.27, 28.63], [0.76, 8.27, 26.54], [8.29, 0.74, 26.51], [8.28, 0.74, 24.43], [0.76, 8.26, 24.42], [0.78, 8.25, 22.29], [8.29, 0.73, 22.34], [8.24, 0.78, 20.38], [0.72, 8.31, 20.08], [3.77, 8.27, 30.61], [2.27, 0.74, 30.78], [2.26, 0.74, 28.61], [3.77, 8.27, 28.63], [3.77, 8.27, 26.54], [2.26, 0.74, 26.51], [2.26, 0.74, 24.41], [3.76, 8.26, 24.42], [3.75, 8.25, 22.29], [2.26, 0.72, 22.28], [2.26, 0.78, 20.24], [3.81, 8.31, 20.08], [6.78, 8.27, 30.61], [5.28, 0.74, 30.78], [5.27, 0.74, 28.61], [6.78, 8.27, 28.63], [6.78, 8.27, 26.54], [5.28, 0.74, 26.51], [5.28, 0.74, 24.43], [6.78, 8.27, 24.45], [6.78, 8.22, 22.36], [5.27, 0.73, 22.34], [5.31, 0.78, 20.38], [6.78, 8.31, 20.29]], "largest_force_eV_per_A": 0.063}, "notes_on_the_results": {"warnings": ["NdSb has few states at its Fermi level, which its faces, strain or doping can therefore move, and it's calculated without spin–orbit coupling."]}, "run_times": ["structure search with the learned potential PET-MAD and D3 (140 atoms): 215 s on 16 vCPUs (AMD EPYC).", "r²SCAN+rVV10 relaxation of a slab in our DFT code, 3 runs (32 to 140 atoms): 46 to 250 s each on 16 vCPUs (AMD EPYC).", "r²SCAN+rVV10 single point of a slab in our DFT code (140 atoms): 246 s on 60 vCPUs (AMD EPYC).", "r²SCAN+rVV10 single point of a slab in our DFT code, 2 runs (32 to 108 atoms): 46 to 251 s each on 16 vCPUs (AMD EPYC, Intel Xeon)."]}